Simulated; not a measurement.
{"material": "amorphous Sb₄₁Te₃₂Se₂₇", "family": "selector and phase-change alloys", "design": {"base": "Sb", "second": "Te", "second_percent": 32, "third": "Se", "third_percent": 27, "fourth": null, "fourth_percent": 0}, "nominal_atomic_percent": {"Sb": 41.0, "Se": 27.0, "Te": 32.0}, "method": "A learned potential (a NEP) cooled 6 melts of about 101 atoms (starting temperature 1200 K) at 0.7 to 2.1 K/ps, under 0.3 GPa, and another, PET-MAD, annealed them. r²SCAN+rVV10 then relaxed each glass's atoms and volume at 0 K. The melts were cooled under a load, which was chosen to bring six trial glasses near their measured densities. So fast a quench leaves more disorder than a real glass has, and the composition may really crystallise or unmix. VASP then calculated the cells in r²SCAN+rVV10 at one k-point, without spin. A cell counts as relaxed if no force is over 0.15 eV/Å. A learned potential proposes how the ions follow a strain or a field, and directions in which it slides are pinned. That can leave one cell's modulus a fifth too high. The moduli are Voigt's averages, an upper bound. Neighbours are counted within 0.4 Å of the sum of their covalent radii but not across four-membered rings, and their means are over the atoms. The mean bond length averages each kind of bond's median. The formation energy is from the elements' crystals and molecules, whose runs had their own cutoff and k-meshes, with no correction. The electrons' responses are plain r²SCAN's. The spectrum is of independent electrons on a finer mesh, with the empty bands raised by HSE06's shift. Tauc's line is fitted where α is 100,000 to 400,000 per cm. The index is at 1550 nm, from that spectrum alone. The index leaves out the defects' absorption, below the Tauc gap or under 0.25 eV in r²SCAN. A nearly gapless cell's index can be a fifth from the others'.", "check_against_measurements": {"summary": "Against measurements on chalcogenide films and glasses, this method's mean error, and its root-mean-square error in a change, were: density 3% low and 4% (32 cases, and 1 with no value); Young's modulus 14% low and 20% (32 cases); index 7% high and 11% (18 cases); dielectric constant κ 4% high and 24% (8 cases, and 2 with no value); Tauc gap 22% low and 29% (27 cases). Over amorphous materials of all sorts, they were 1% high and 2% for 50 bond lengths, and 1% high and 13% for 53 coordination numbers. Between like materials the Tauc gap did no better than predicting no change. There were too few cases to judge dielectric constant κ. No formation energy or thermal conductivity was compared.", "properties": {"density": {"bar": "met", "least_change_taken_as_resolved": "10%"}, "Young's modulus": {"bar": "missed, with an error in a change of 20%, against a bar of 13% and 44% for predicting no change", "least_change_taken_as_resolved": "22%"}, "refractive index": {"bar": "missed, with an error in a change of 11%, against a bar of 3.5% and 22% for predicting no change", "least_change_taken_as_resolved": "13%"}, "mean bond length": {"bar": "missed, with an error in a change of 2.7% among films, against a bar of 2% and 22% for predicting no change", "least_change_taken_as_resolved": "4%"}, "mean coordination number": {"bar": "missed, with an error in a change of 13% (15% among films), against a bar of 10% and 69% for predicting no change", "least_change_taken_as_resolved": "17%"}}, "failed": {"Tauc gap, between like materials": "an error in a change of 29%, against a bar of 9% and 24% for predicting no change"}}, "remarks": ["Tauc's line is fitted to the cells' mean r²SCAN spectrum of independent electrons, raised by that much, where α is 100,000 to 400,000 cm⁻¹."], "caution": "Some of these results are doubtful; see the notes after them.", "density_g_per_cm3": {"mean": 5.644, "standard_error": 0.021, "cells": 5}, "youngs_modulus_gpa": {"mean": 19.9, "standard_error": 1.622, "cells": 5}, "refractive_index": {"mean": 4.32, "standard_error": 0.088, "cells": 4}, "tauc_gap_ev": {"mean": 0.915, "standard_error": 0.034, "cells": 4}, "mean_coordination": {"mean": 2.62, "standard_error": 0.02, "cells": 5}, "mean_bond_length_angstrom": {"mean": 2.793, "standard_error": 0.009, "cells": 5}, "formation_energy_ev_per_atom": {"mean": -0.093, "standard_error": 0.005, "cells": 5}, "reuss_lower_bound_on_youngs_modulus_gpa": 16.169, "neighbours": {"Sb": {"Sb": {"number": 0.175, "median_distance_angstrom": 2.942}, "Se": {"number": 1.393, "median_distance_angstrom": 2.652}, "Te": {"number": 1.684, "median_distance_angstrom": 2.901}}, "Se": {"Sb": {"number": 2.11, "median_distance_angstrom": 2.652}}, "Te": {"Sb": {"number": 2.155, "median_distance_angstrom": 2.901}, "Te": {"number": 0.075, "median_distance_angstrom": 2.853}}}, "spectrum": {"note": "Near and below the gap it includes the defect states that so fast a quench leaves.", "photon_energy_ev": [0.4, 0.9, 1.4, 1.9, 2.4, 2.9, 3.4, 3.9], "epsilon_2": [0.0, 0.183, 7.68, 16.586, 21.82, 20.917, 17.637, 14.063]}, "notes_on_the_results": {"remarks": ["2 of the 6 melts showed Bragg peaks at first, and ended amorphous only when cooled again, faster.", "1 of the 6 melts ended with crystallites or stacked layers, and is left out.", "Cell 1 gave no response to a field. The electrons didn't reach self-consistency.", "Cell 2 gave no response to a field. Its Born charges missed their sum rule by over 0.1 e an atom, as a stalled run's can, and it is left out.", "Cell 4 gave no response to a field. Its Born charges missed their sum rule by over 0.1 e an atom, as a stalled run's can, and it is left out.", "HSE06's highest filled and lowest empty levels at Γ, which may be a defect's, lie 1.14, 1.03, 1.02, 1.06 eV apart in the cells. It puts the six levels on each side of the gap 0.29 eV further apart, on average, than r²SCAN does.", "The cells' own indices are 4.188, 4.329, 4.193, 4.558, and those cells' mean density is 5.653 g/cm³."]}, "run_times": ["melt and quench on a learned NEP in LAMMPS, and an anneal on PET-MAD-S 1.6, 6 runs (97 to 103 atoms): 929 to 1,324 s each on 4 vCPUs (AMD EPYC).", "r²SCAN+rVV10 relaxation in VASP, 5 runs (97 to 103 atoms): 851 to 2,120 s each on 16 vCPUs (AMD EPYC, Intel Xeon).", "r²SCAN response to a field in VASP, with no result: 8,933 s on 16 vCPUs (AMD EPYC).", "r²SCAN+rVV10 elastic constants in VASP, 5 runs (97 to 103 atoms): 1,105 to 1,609 s each on 16 vCPUs (AMD EPYC).", "HSE06 levels in VASP, 4 runs (97 to 103 atoms): 206 to 473 s each on 16 vCPUs (AMD EPYC).", "r²SCAN optical spectrum in VASP, 4 runs (97 to 103 atoms): 622 to 1,466 s each on 16 vCPUs (AMD EPYC).", "r²SCAN response to a field in VASP, 3 runs (97 to 103 atoms): 1,177 to 12,314 s each on 16 vCPUs (AMD EPYC, Intel Xeon).", "r²SCAN+rVV10 force constants in VASP (97 atoms): 454 s on 16 vCPUs (Intel Xeon)."]}